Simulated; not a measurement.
{"formula": "KSb", "space_group": "P2_1/c", "property": "point defect", "of": {"defect": "Sb vacancy", "site": ["Sb", "4e", 0.3207, 0.5995, 0.2869]}, "method": {"name": "r²SCAN+rVV10 supercell at one k-point, searched from several starting structures in PBEsol, corrected for its size, and set against HSE06's band edges", "program": "VASP 6.6.1, with our DFT code for the band edges and the permittivity, and pydefect 0.10.1 for the correction"}, "notes": ["Charges from +3 to −1 were calculated, in a supercell of 48 atoms whose images lie 10.0 Å apart. There, at one mean-value k-point, away from Γ, VASP relaxed 16 defect structures with PBEsol, and then, with r²SCAN+rVV10, the best at each charge that the defect held. A relaxation stops, often at its first step in the second functional, once it is predicted to gain under 4 meV more in the first or 8 meV in the second, and that gain is counted. One that runs out of steps may have up to 50 meV left. The size correction (after Kumagai and Oba) uses a static permittivity of 8.4 to 12.5 by axis. Of two sites it is on the one that is lowest at a charge of +1, by 0.00 eV in PBEsol. Its other charges were started only there, and on another site its levels may differ.", "Only the nearest neighbours are listed, so longer bonds may be left out.", "The remaining notes are on the crystal's structure and ground state.", "Without spin–orbit coupling, a narrow gap in r²SCAN+rVV10 of a compound of Sb, Te, Hg or Tl can be too wide as well as too narrow."], "caution": "The crystal's structure or ground state is in some doubt; see the notes after the results.", "values": {"host_band_gap_eV": 1.23, "stable_charges": [1, -1], "further_charges_may_be_stable": true, "transition_levels": [{"charges": "+1/-1", "above_valence_band_eV": 0.75, "below_conduction_band_eV": 0.48}], "formation_energy_with_fermi_level_at_valence_band_top_eV": {"+1": 0.07, "0": 0.82, "-1": 1.56}, "formation_energy_with_fermi_level_in_mid_gap_eV": 0.69, "growth_for_these_energies": {"favours_the_defect": "most", "chemical_potentials_from_elements_at_0_K_eV": {"Sb": -0.53}, "in_equilibrium_with": ["solid K₅Sb₄ from the Materials Project"]}, "opposite_growth": {"chemical_potentials_from_elements_at_0_K_eV": {"Sb": -0.03}, "in_equilibrium_with": ["solid KSb₂ from the Materials Project"], "adds_to_formation_energy_eV": 0.5}, "capture_of_a_carrier": {"charge_before": -1, "captures": "hole", "zero_phonon_line_eV": 0.74, "relaxation_energy_eV": 0.19, "mean_phonon_energy_meV": 11, "huang_rhys_factor": 17.8, "classical_barrier_to_nonradiative_capture_eV": 0.39, "emission_peak_if_radiative_eV": 0.55, "emission_width_at_300_K_eV": 0.24}}, "structure": {"cell": {"a": 7.149, "b": 6.932, "c": 13.352, "beta": 115.02}, "sites": [["K", "4e", 0.2205, 0.0992, 0.3313], ["K", "4e", 0.2403, 0.6675, 0.5325], ["Sb", "4e", 0.3175, 0.1677, 0.6217], ["Sb", "4e", 0.3207, 0.5995, 0.2869]], "relaxed_in": "r²SCAN+rVV10", "starting_structure": "a measured one from the Crystallography Open Database"}, "ground_state": {"method": "r²SCAN+rVV10", "program": "our DFT code", "energy_above_hull_meV_per_atom": 0, "magnetic_order": "none"}, "notes_on_the_results": {"notes": ["Aligned by the mean electrostatic potential, HSE06's valence-band top lies 0.18 eV below r²SCAN+rVV10's, and its conduction-band bottom 0.12 eV above r²SCAN+rVV10's, whose gap is 0.93 eV with the supercell's settings. These values leave out spin–orbit coupling, which narrows the ground state's gap by 0.03 eV. Unless it is said below, a deep level stays put while those edges move, so its depth changes by that edge's shift.", "The level (+1/−1) takes more than one electron at once, but there the charge 0 lies 0.01 eV higher, so near that a negative U isn't shown.", "At a charge of +1, one Sb atom nearby moves 1.1 Å, to lie between two empty sites, and then has 2 Sb at 2.88 to 2.92 Å and 2 K at 3.49 Å, while one other Sb atom moves 1.0 Å towards the site. At a charge of −1, its 2 nearest Sb (at first 2.86 Å away) move about 0.1 Å outwards.", "At a charge of −1 the defect can capture a hole from the valence-band top, which frees 0.74 eV. The atoms then move, by 6.1 amu^½ Å in mass-weighted distance, and give 0.19 eV to phonons, so the emission peaks at 0.55 eV. Of that relaxation, 0.06 eV is the correction for the cell's size, mostly for the ions' polarisation beyond it. The motion and its forces are only those within the cell. By the forces that set off that motion, the phonons' mean energy is 11 meV, and so the Huang–Rhys factor is 18. That makes the band 0.11 eV wide at half its height in the cold, and 0.24 eV at 300 K. The two states' parabolas cross 0.39 eV up, which is the classical barrier to capture without light. Any error in HSE06's gap passes into these energies. This capture is at the level (0/−1), 0.74 eV above the valence-band top and 0.49 eV below the conduction-band bottom. That isn't among the levels above, since the state at a charge of 0 misses being stable by 0.01 eV where it comes nearest. In that state, with one unpaired electron and 61% of the atoms' spin on two Sb, its 2 nearest Sb (at first 2.86 Å away) move about 0.2 Å inwards. Stiff modes rule the phonons' mean energy, so the Huang–Rhys factor is a lower bound. In our tests in GaN, this method's emission peaks were 0.15 to 0.9 eV too low.", "The remaining notes are on the crystal's structure and ground state.", "Learned potentials relaxed some other structures of this formula and put them higher, and DFT didn't calculate them, so one may still be lower."], "on_the_method": {"known_error": "This sort of defect wasn't checked systematically, but donors' levels deeper than 0.1 eV were 0.4 eV from measured ones on average, and anion vacancies' 0.6 eV; formation energies were 0.5 eV off for Schottky and Frenkel pairs, nearly all in halides, and a like calculation of neutral oxygen vacancies was 0.8 eV off."}}, "run_times": {"this_property": ["Our DFT code, r²SCAN single point (16 atoms, 18 k-points): 23 s on 4 vCPUs (Intel Xeon).", "Our DFT code, r²SCAN single point (16 atoms, 72 k-points): 11 s on 16 vCPUs (AMD EPYC).", "Our DFT code, r²SCAN single point with band energies, 3 runs (16 atoms, 48 k-points): from 7 s (bands at 33 k-points) to 18 s (bands at 91 k-points) on 16 vCPUs (AMD EPYC), summing to 34 s.", "Our DFT code, HSE06 single point with band energies (16 atoms, 24 k-points, bands at 4 k-points): 3.6 min on 32 vCPUs (AMD EPYC).", "Our DFT code, r²SCAN single point with band energies (16 atoms, 36 k-points, bands at 4 k-points): 18 s on 4 vCPUs (AMD EPYC).", "Our DFT code, r²SCAN DFPT Γ-point phonons, permittivity and Born charges with their ground state (16 atoms, 48 k-points, further k-points of its own for the field's response): 3.0 min on 16 vCPUs (AMD EPYC).", "pydefect, finite-size charge corrections, 16 runs: 2 to 4 s each on 4 vCPUs, summing to 39 s.", "Its runs, timed or not, include those on the perfect crystal, and any on an element, but not those behind its hull of competing phases."]}}